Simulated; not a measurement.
{"material": "GdSi on AlGaSb₂(001)", "family": "semiconductors under one contact", "design": {"semiconductor": "AlGaSb2", "face": "(001)", "contact": "GdSi"}, "name": "GdSi on AlGaSb₂(001)", "semiconductor": "AlGaSb2", "semiconductor_face": "(001)", "contact": "GdSi", "contact_structure": "FeB type", "contact_space_group": "Pnma", "spin": "none, so any magnetic order is left out", "terminating_element": null, "segregated_element": null, "method": "Periodic cells of alternating semiconductor and contact, each with two interfaces and its own orientation of the contact, which takes the strain. The learned potential PET-MAD chose each cell's endings and arrangement. Our DFT code then relaxed all but the semiconductor's middle in r²SCAN (PAW, 480 eV). A barrier joins r²SCAN's Fermi level to the bulk's HSE06 band edges through the electrostatic potential in that middle, with spin–orbit coupling in the valence edge. It and the interface energy are means of the cell's two interfaces. The interface energy is against the bulk semiconductor and the strained contact, whose strain energy is the learned potential's, at the chemical potentials given, which are in the middle of any range that is left free, and against the pure element for any added atoms. That with no reservoir has each cell at the potentials that favour it least, of those that the two crystals allow with the difference between the two mixed elements held as given. A relaxation has settled once its forces are under 0.12 eV/Å and the next step promises under 0.03 eV, or once they are under 0.35 eV/Å and two steps have gained under 0.03 eV.", "check_against_measurements": {"summary": "The calculated electron barriers were compared with 84 published values, for cleanly laid metals and a few silicides on 16 semiconductors, and their difference between two semiconductors under one contact was 0.42 eV off (root mean square), or 0.38 eV without two partly finished cases. Diamond, SiC, GaN and ZnO were then set aside, as their barriers had been 0.6 to 1.2 eV off in separate checks of changing the contact, and on the other eleven it was 0.30 eV off, against 0.58 eV for predicting none, with barriers that were 0.16 eV too low on average, and nearly 0.4 eV on ZnS, ZnTe and CdTe. The difference between two contacts on one III–V crystal was worse than predicting none, and so was that between two nitrides or other such compounds on Si or Ge. On Ge, counting a later comparison, six of the seven contacts that were calculated under 0.35 eV measure 0.49 to 0.60. The ordered alloys, InAs, GaSb, AlSb, AlP, BP, BAs, BeTe, CdSe, the polar faces of CdS, compound contacts on any of these but Si and Ge, hole barriers, interface energies and the effect of changing the face are unchecked.", "properties": {"electron barrier": {"bar": "missed, with an error in a change of 0.42 eV, against a bar of 0.40 and 1.50 for predicting no change, once two partly finished cases are counted", "least_change_taken_as_resolved": "0.45 eV"}}, "failed": {"a barrier's change between two contacts on one III–V crystal": "an error in a change of 0.22 eV, against a bar of 0.40 and 0.17 for predicting no change", "a barrier's change between two nitrides or other such compounds on Si or Ge": "an error in a change of 0.36 eV, against a bar of 0.40 and 0.26 for predicting no change"}}, "known_limit": "Where our DFT code holds a lanthanide's 4f shell in the core, it uses pslibrary's PAW files with an added f projector. That projector was set by agreement with VASP, so a repeat in VASP isn't wholly independent.", "notes": ["the 4f electrons of Gd are held in the core, as for a trivalent atom", "every interface is clean and at 0 K; the search lets the outer 3 to 4 Å of each crystal mix, which for a reactive metal can take up most or all of the contact, as that may be only 11 Å thick", "the search is short and can miss the lowest arrangement, and the barriers have no image lowering or band bending", "the k-mesh is shifted to leave out the zone's centre, so states at a band's very edge aren't sampled; a negative barrier means that the Fermi level lies in the band, and its size is rough", "VASP supplied the band edges' small steps from the k-mesh to the true extrema, and the spin–orbit shift", "the learned potential was given Y in place of Gd", "the two mixed elements' chemical potentials differ as the energies of formation of AlSb and GaSb do, or as nearly as the contact allows", "AlGaSb₂ is an ordered crystal, which stands for the alloy with equal parts", "a parent compound's calculated gap is 0.2 to 0.4 eV too narrow, so this crystal's is probably narrower than the real alloy's"], "caution": "Some of these results are doubtful; see the notes after them.", "electron_barrier_eV": 0.48, "hole_barrier_eV": 0.37, "hse06_band_gap_eV": 0.85, "interface_energy_J_per_m2": 0.14, "interface_energy_with_no_reservoir_J_per_m2": 1.02, "values_are": "means over the cells", "cells_without_a_result": 0, "barrier_standard_error_eV": 0.14, "barrier_standard_error_is": "from the 0.14 eV by which such a contact's cells usually scatter", "chemical_potentials_against_the_elements_eV": {"Al": -0.3, "Ga": -0.23, "Sb": -0.23, "Gd": -0.91, "Si": -0.91}, "cells": [{"contact_face": "(100)", "contact_strains_percent": [1.6, 1.0], "area_angstrom2": 114.0, "formula": "Al24Ga24Gd42Sb55Si30", "electron_barrier_eV": 0.48, "hole_barrier_eV": 0.37, "interface_energy_J_per_m2": 0.14, "rough_electron_barriers_at_the_semiconductors_upper_and_lower_faces_from_the_field_in_its_middle_eV": [0.53, 0.43], "k_mesh": [4, 2, 1], "largest_force_eV_per_angstrom": 0.051, "relaxation_settled": true, "thickest_mixed_layer_angstrom": 2.9, "contact_atoms": 72, "contact_atoms_over_3.6_angstrom_from_the_semiconductors": 50, "structure_from_the_learned_potential": {"lattice_angstrom": [[4.358, 8.716, 0.0], [-8.716, 8.716, 0.0], [-5.309, 0.485, 40.954]], "species": ["Si", "Si", "Si", "Si", "Si", "Si", "Si", "Si", "Si", "Si", "Gd", "Gd", "Gd", "Gd", "Gd", "Gd", "Gd", "Gd", "Gd", "Gd", "Sb", "Sb", "Sb", "Sb", "Sb", "Sb", "Al", "Sb", "Al", "Al", "Al", "Al", "Gd", "Al", "Sb", "Sb", "Sb", "Sb", "Sb", "Sb", "Ga", "Ga", "Ga", "Ga", "Ga", "Ga", "Sb", "Sb", "Sb", "Sb", "Sb", "Sb", "Al", "Al", "Al", "Al", "Al", "Al", "Sb", "Sb", "Sb", "Sb", "Sb", "Sb", "Ga", "Ga", "Ga", "Ga", "Ga", "Ga", "Sb", "Sb", "Sb", "Sb", "Sb", "Sb", "Al", "Al", "Al", "Al", "Al", "Al", "Sb", "Sb", "Sb", "Sb", "Sb", "Sb", "Ga", "Ga", "Ga", "Ga", "Ga", "Ga", "Sb", "Sb", "Sb", "Sb", "Sb", "Sb", "Al", "Al", "Al", "Al", "Al", "Al", "Sb", "Sb", "Sb", "Sb", "Sb", "Sb", "Gd", "Ga", "Ga", "Ga", "Ga", "Ga", "Ga", "Sb", "Sb", "Sb", "Sb", "Sb", "Sb", "Gd", "Gd", "Gd", "Gd", "Gd", "Gd", "Gd", "Gd", "Gd", "Gd", "Si", "Si", "Si", "Si", "Si", "Si", "Si", "Si", "Si", "Si", "Gd", "Gd", "Gd", "Gd", "Gd", "Gd", "Gd", "Gd", "Gd", "Gd", "Si", "Si", "Si", "Si", "Si", "Si", "Si", "Si", "Si", "Si", "Gd", "Gd", "Gd", "Gd", "Gd", "Gd", "Gd", "Gd", "Gd", "Gd"], "cartesian_positions_angstrom": [[-5.488, 13.9, -16.921], [-0.243, 3.408, -16.916], [-6.338, 6.972, -16.898], [0.59, 10.422, -16.827], [-2.831, 8.753, -16.818], [-3.953, 6.499, -16.333], [-0.413, 8.24, -16.268], [-3.046, 13.491, -16.252], [-6.62, 11.692, -16.25], [3.04, 9.966, -16.222], [-2.632, 3.947, -15.384], [0.764, 5.65, -15.377], [-4.415, 16.127, -15.331], [-5.307, 9.178, -15.203], [-1.744, 10.909, -14.975], [-2.215, 7.314, -14.214], [-4.911, 12.709, -14.153], [-5.701, 5.817, -14.082], [1.307, 9.128, -13.977], [0.34, 2.277, -13.942], [2.453, 6.436, -12.987], [-7.461, 8.311, -12.757], [-0.837, 4.904, -12.73], [1.074, 11.932, -12.578], [-4.413, 8.132, -12.318], [-1.133, 9.176, -12.123], [-5.697, 10.524, -12.144], [-2.788, 12.818, -12.049], [-1.994, 6.767, -10.95], [-2.122, 15.162, -10.857], [2.172, 7.697, -10.649], [2.055, 10.336, -10.583], [-6.496, 13.095, -10.583], [-2.11, 10.916, -10.393], [0.1, 2.24, -9.49], [-4.535, 10.782, -9.336], [-4.346, 15.318, -9.295], [0.083, 6.57, -9.248], [-4.246, 6.448, -9.293], [0.052, 10.906, -8.934], [-4.333, 4.426, -7.604], [-4.392, 8.639, -7.725], [-4.376, 13.04, -7.74], [0.028, 0.128, -7.747], [-0.022, 4.271, -7.738], [-0.002, 8.668, -7.595], [-2.179, 13.075, -6.152], [-6.537, 8.716, -6.152], [2.179, 4.358, -6.152], [2.179, 8.716, -6.152], [-2.179, 4.358, -6.152], [-2.179, 8.716, -6.152], [-2.179, 10.896, -4.608], [-6.537, 6.537, -4.608], [-6.537, 10.896, -4.608], [2.179, 6.537, -4.608], [-2.179, 2.179, -4.608], [-2.179, 6.537, -4.608], [0.0, 10.896, -3.064], [-4.358, 6.537, -3.064], [-4.358, 10.896, -3.064], [-4.358, 15.254, -3.064], [0.0, 2.179, -3.064], [0.0, 6.537, -3.064], [-4.358, 4.358, -1.532], [-4.358, 8.716, -1.532], [-4.358, 13.075, -1.532], [0.0, 0.0, -1.532], [0.0, 4.358, -1.532], [0.0, 8.716, -1.532], [-2.179, 13.075, 0.0], [-6.537, 8.716, 0.0], [2.179, 4.358, 0.0], [2.179, 8.716, 0.0], [-2.179, 4.358, 0.0], [-2.179, 8.716, 0.0], [-2.179, 10.896, 1.544], [-6.537, 6.537, 1.544], [-6.537, 10.896, 1.544], [2.179, 6.537, 1.544], [-2.179, 2.179, 1.544], [-2.179, 6.537, 1.544], [0.0, 10.896, 3.088], [-4.358, 6.537, 3.088], [-4.358, 10.896, 3.088], [-4.358, 15.254, 3.088], [0.0, 2.179, 3.088], [0.0, 6.537, 3.088], [-4.358, 4.358, 4.62], [-4.358, 8.716, 4.62], [-4.358, 13.075, 4.62], [0.0, 0.0, 4.62], [0.0, 4.358, 4.62], [0.0, 8.716, 4.62], [-2.179, 13.075, 6.152], [-6.537, 8.716, 6.152], [2.179, 4.358, 6.152], [2.179, 8.716, 6.152], [-2.179, 4.358, 6.152], [-2.179, 8.716, 6.152], [-2.101, 10.94, 7.749], [-6.641, 6.54, 7.631], [-6.494, 10.876, 7.689], [2.139, 6.589, 7.68], [-2.15, 2.174, 7.721], [-2.215, 6.473, 7.693], [-4.397, 15.477, 9.202], [0.062, 2.115, 9.218], [-4.518, 6.383, 9.19], [0.004, 6.563, 9.324], [0.122, 10.816, 9.416], [-4.362, 10.931, 9.412], [-2.239, 8.668, 10.006], [1.002, 4.293, 10.367], [-5.765, 8.58, 10.384], [-5.223, 13.314, 10.462], [-8.283, 8.835, 11.057], [-0.248, 12.966, 11.173], [1.087, 8.657, 11.293], [-2.521, 6.44, 12.014], [-2.283, 2.3, 12.844], [-1.32, 9.348, 12.839], [-5.105, 7.387, 12.845], [-4.351, 14.146, 12.887], [0.741, 3.802, 12.948], [3.217, 8.23, 13.744], [-6.47, 9.932, 13.851], [-2.85, 11.739, 13.932], [-3.786, 4.702, 14.043], [-0.257, 6.518, 14.048], [-3.296, 8.279, 15.153], [-2.519, 15.202, 15.156], [-6.042, 13.461, 15.257], [0.214, 10.048, 15.29], [-0.787, 3.023, 15.388], [-4.713, 10.908, 16.088], [-8.192, 9.159, 16.104], [1.479, 7.484, 16.146], [-1.249, 12.686, 16.187], [-2.066, 5.727, 16.224], [-5.786, 8.738, 16.763], [-4.896, 15.711, 16.806], [-2.302, 10.505, 16.807], [0.318, 5.306, 16.876], [-3.191, 3.556, 16.902], [-3.641, 13.126, 17.911], [2.504, 9.644, 17.968], [-4.505, 6.177, 17.907], [-7.102, 11.374, 17.932], [-0.986, 7.933, 17.918], [-4.069, 9.652, 19.026], [2.059, 6.179, 19.065], [-0.588, 11.398, 19.07], [-7.541, 7.914, 19.038], [-1.435, 4.435, 19.079], [-5.344, 12.22, 20.15], [0.768, 8.742, 20.159], [-1.867, 13.964, 20.138], [-0.097, 1.775, 20.17], [-2.725, 7.0, 20.132], [-1.647, 9.183, 20.734], [-4.258, 14.409, 20.74], [1.859, 10.931, 20.768], [-5.124, 7.44, 20.721], [0.98, 3.951, 20.768], [-2.949, 11.741, 21.854], [3.2, 8.281, 21.849], [-3.806, 4.774, 21.833], [-6.402, 10.005, 21.848], [-0.304, 6.519, 21.847], [-3.357, 8.263, 22.953], [-5.982, 13.473, 22.992], [0.123, 10.0, 22.965], [-2.484, 15.253, 22.948], [-0.726, 3.03, 23.041]]}, "structure_relaxed_in_r2scan": {"lattice_angstrom": [[4.358, 8.716, 0.0], [-8.716, 8.716, 0.0], [-5.308, 0.526, 41.136]], "species": ["Si", "Si", "Si", "Si", "Si", "Si", "Si", "Si", "Si", "Si", "Gd", "Gd", "Gd", "Gd", "Gd", "Gd", "Gd", "Gd", "Gd", "Gd", "Sb", "Sb", "Sb", "Sb", "Sb", "Sb", "Al", "Sb", "Al", "Al", "Al", "Al", "Gd", "Al", "Sb", "Sb", "Sb", "Sb", "Sb", "Sb", "Ga", "Ga", "Ga", "Ga", "Ga", "Ga", "Sb", "Sb", "Sb", "Sb", "Sb", "Sb", "Al", "Al", "Al", "Al", "Al", "Al", "Sb", "Sb", "Sb", "Sb", "Sb", "Sb", "Ga", "Ga", "Ga", "Ga", "Ga", "Ga", "Sb", "Sb", "Sb", "Sb", "Sb", "Sb", "Al", "Al", "Al", "Al", "Al", "Al", "Sb", "Sb", "Sb", "Sb", "Sb", "Sb", "Ga", "Ga", "Ga", "Ga", "Ga", "Ga", "Sb", "Sb", "Sb", "Sb", "Sb", "Sb", "Al", "Al", "Al", "Al", "Al", "Al", "Sb", "Sb", "Sb", "Sb", "Sb", "Sb", "Gd", "Ga", "Ga", "Ga", "Ga", "Ga", "Ga", "Sb", "Sb", "Sb", "Sb", "Sb", "Sb", "Gd", "Gd", "Gd", "Gd", "Gd", "Gd", "Gd", "Gd", "Gd", "Gd", "Si", "Si", "Si", "Si", "Si", "Si", "Si", "Si", "Si", "Si", "Gd", "Gd", "Gd", "Gd", "Gd", "Gd", "Gd", "Gd", "Gd", "Gd", "Si", "Si", "Si", "Si", "Si", "Si", "Si", "Si", "Si", "Si", "Gd", "Gd", "Gd", "Gd", "Gd", "Gd", "Gd", "Gd", "Gd", "Gd"], "cartesian_positions_angstrom": [[-5.503, 13.862, -16.98], [-0.256, 3.395, -16.986], [-6.343, 6.924, -16.932], [0.593, 10.392, -16.89], [-2.85, 8.719, -16.877], [-3.96, 6.468, -16.353], [-0.421, 8.212, -16.322], [-3.064, 13.439, -16.302], [-6.619, 11.682, -16.328], [3.029, 9.961, -16.311], [-2.651, 3.92, -15.425], [0.741, 5.617, -15.389], [-4.462, 16.088, -15.371], [-5.315, 9.158, -15.251], [-1.774, 10.858, -15.0], [-2.194, 7.32, -14.225], [-4.933, 12.697, -14.184], [-5.781, 5.792, -14.07], [1.339, 9.123, -14.028], [0.347, 2.315, -14.001], [2.435, 6.413, -12.982], [-7.554, 8.356, -12.816], [-0.916, 4.924, -12.72], [1.041, 11.914, -12.585], [-4.445, 8.039, -12.352], [-1.096, 9.194, -12.156], [-5.671, 10.465, -12.273], [-2.927, 12.868, -11.957], [-2.029, 6.811, -10.94], [-2.072, 15.244, -10.897], [2.2, 7.682, -10.633], [2.065, 10.339, -10.577], [-6.35, 13.026, -10.576], [-2.111, 10.908, -10.417], [0.103, 2.258, -9.465], [-4.514, 10.751, -9.31], [-4.293, 15.344, -9.281], [0.081, 6.58, -9.251], [-4.25, 6.458, -9.255], [0.05, 10.908, -8.942], [-4.33, 4.42, -7.598], [-4.379, 8.638, -7.689], [-4.36, 13.039, -7.731], [0.025, 0.142, -7.737], [-0.019, 4.296, -7.733], [-0.008, 8.671, -7.596], [-2.179, 13.075, -6.152], [-6.537, 8.716, -6.152], [2.179, 4.358, -6.152], [2.179, 8.716, -6.152], [-2.179, 4.358, -6.152], [-2.179, 8.716, -6.152], [-2.179, 10.896, -4.608], [-6.537, 6.537, -4.608], [-6.537, 10.896, -4.608], [2.179, 6.537, -4.608], [-2.179, 2.179, -4.608], [-2.179, 6.537, -4.608], [0.0, 10.896, -3.064], [-4.358, 6.537, -3.064], [-4.358, 10.896, -3.064], [-4.358, 15.254, -3.064], [0.0, 2.179, -3.064], [0.0, 6.537, -3.064], [-4.358, 4.358, -1.532], [-4.358, 8.716, -1.532], [-4.358, 13.075, -1.532], [0.0, 0.0, -1.532], [0.0, 4.358, -1.532], [0.0, 8.716, -1.532], [-2.179, 13.075, 0.0], [-6.537, 8.716, 0.0], [2.179, 4.358, 0.0], [2.179, 8.716, 0.0], [-2.179, 4.358, 0.0], [-2.179, 8.716, 0.0], [-2.179, 10.896, 1.544], [-6.537, 6.537, 1.544], [-6.537, 10.896, 1.544], [2.179, 6.537, 1.544], [-2.179, 2.179, 1.544], [-2.179, 6.537, 1.544], [0.0, 10.896, 3.088], [-4.358, 6.537, 3.088], [-4.358, 10.896, 3.088], [-4.358, 15.254, 3.088], [0.0, 2.179, 3.088], [0.0, 6.537, 3.088], [-4.358, 4.358, 4.62], [-4.358, 8.716, 4.62], [-4.358, 13.075, 4.62], [0.0, 0.0, 4.62], [0.0, 4.358, 4.62], [0.0, 8.716, 4.62], [-2.179, 13.075, 6.152], [-6.537, 8.716, 6.152], [2.179, 4.358, 6.152], [2.179, 8.716, 6.152], [-2.179, 4.358, 6.152], [-2.179, 8.716, 6.152], [-2.1, 10.935, 7.737], [-6.612, 6.539, 7.624], [-6.505, 10.873, 7.682], [2.146, 6.59, 7.677], [-2.177, 2.177, 7.711], [-2.208, 6.484, 7.67], [-4.377, 15.483, 9.184], [0.04, 2.096, 9.192], [-4.488, 6.376, 9.185], [0.01, 6.585, 9.32], [0.112, 10.814, 9.412], [-4.375, 10.907, 9.394], [-2.246, 8.672, 10.022], [0.993, 4.292, 10.289], [-5.764, 8.552, 10.369], [-5.227, 13.308, 10.413], [-8.266, 8.828, 11.034], [-0.249, 12.98, 11.175], [1.137, 8.66, 11.231], [-2.523, 6.422, 12.029], [-2.148, 2.368, 12.783], [-1.248, 9.387, 12.829], [-5.107, 7.414, 12.841], [-4.458, 14.078, 12.868], [0.614, 3.772, 12.875], [3.252, 8.206, 13.774], [-6.469, 9.937, 13.906], [-2.845, 11.711, 13.973], [-3.805, 4.678, 14.048], [-0.263, 6.51, 14.063], [-3.281, 8.281, 15.168], [-2.527, 15.179, 15.16], [-6.08, 13.409, 15.293], [0.274, 10.038, 15.314], [-0.773, 3.001, 15.446], [-4.708, 10.904, 16.163], [-8.188, 9.137, 16.17], [1.465, 7.472, 16.202], [-1.244, 12.685, 16.243], [-2.077, 5.723, 16.27], [-5.781, 8.728, 16.803], [-4.904, 15.679, 16.838], [-2.286, 10.495, 16.848], [0.297, 5.31, 16.916], [-3.192, 3.564, 16.944], [-3.643, 13.129, 17.974], [2.496, 9.648, 18.03], [-4.51, 6.189, 17.978], [-7.103, 11.373, 17.996], [-1.0, 7.933, 17.984], [-4.068, 9.66, 19.092], [2.052, 6.184, 19.128], [-0.597, 11.404, 19.137], [-7.55, 7.914, 19.097], [-1.45, 4.442, 19.149], [-5.35, 12.224, 20.235], [0.763, 8.742, 20.246], [-1.875, 13.972, 20.222], [-0.1, 1.766, 20.25], [-2.734, 7.008, 20.221], [-1.645, 9.179, 20.821], [-4.262, 14.405, 20.827], [1.856, 10.922, 20.844], [-5.131, 7.441, 20.807], [0.98, 3.945, 20.843], [-2.938, 11.741, 21.942], [3.195, 8.273, 21.963], [-3.797, 4.769, 21.918], [-6.4, 10.004, 21.955], [-0.304, 6.511, 21.95], [-3.363, 8.27, 23.058], [-5.993, 13.477, 23.107], [0.126, 9.993, 23.071], [-2.488, 15.255, 23.054], [-0.728, 3.037, 23.127]]}}], "notes_on_the_results": {"notes": ["in cell 1 the two interfaces together are rich in the semiconductor's anions, as the search could choose among a face's endings and add atoms; a real contact with fewer to draw on could have another barrier", "in its cell the two crystals have mixed, so the interface isn't abrupt: the barrier there is that of the mixed layer found, and not of the contact's own crystal and face, and the interface energy includes the heat of that reaction, as far as this thin cell and short search let it go", "the search could add or remove atoms at the chemical potentials given, as if from a reservoir, and the interface energy includes what that gained; had the two crystals been their only source, with pure elements left over or the alloy's proportions shifted, the same cells would give 1.02 J/m², or less if those elements reacted in turn", "along (001) this ordered alloy is a stack of pure planes, and the search tried only three of each face's four endings, so which parent compound's layer meets the contact, and a surplus of up to a plane, may come from that limit or from only a slight preference"]}, "run_times": ["structure search with the learned potential PET-MAD (175 atoms): 1,125 s on 16 vCPUs (AMD EPYC).", "r²SCAN relaxation in our DFT code (175 atoms): 2,591 s on 16 vCPUs (AMD EPYC).", "r²SCAN single point in our DFT code (175 atoms): 213 s on 60 vCPUs (AMD EPYC)."]}